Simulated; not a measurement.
{"formula": "Ba4NpTi3O12", "space_group": "Im-3m", "property": "a calculation that gave no result", "of": {"calculation": "relaxation and ground state"}, "method": {"name": "r²SCAN", "program": "dft"}, "structure": {"left_out_as_possibly_compressed": true, "relaxed_in": null, "starting_structure": "a calculated one from the Alexandria database"}, "notes_on_the_results": {"notes": ["The electrons settled in another state when the bands were calculated."]}, "run_times": {"relaxation_and_ground_state": ["The learned potential PET-OMat, first guess at the structure, which DFT may not use (20 atoms): 7 s on 4 vCPUs (Intel Xeon).", "r²SCAN single point, 15 runs (20 atoms): from 11 s (5×5×5 k-mesh, light settings) to 54 s (5×5×5 k-mesh, spin-polarised, light settings) on 4 vCPUs (Intel Xeon), summing to 9.1 min.", "r²SCAN single point, 11 runs (spin-polarised): from 16 s (20 atoms, 4×4×4 k-mesh, light settings) to 1.8 min (40 atoms, 32 k-points) on 16 vCPUs (Intel Xeon), summing to 7.3 min.", "r²SCAN relaxation, 9 runs (spin-polarised): from 19 s (20 atoms, 4×4×4 k-mesh, 2 steps) to 5.6 min (40 atoms, 96 k-points, 7 steps) on 16 vCPUs, summing to 18 min.", "r²SCAN single point with band energies, 4 runs (40 atoms, 32 k-points, bands at 63 k-points, spin-polarised): 1.9 to 2.2 min each on 16 vCPUs (Intel Xeon), summing to 8.2 min.", "r²SCAN single point with band energies (40 atoms, 32 k-points, bands at 63 k-points, spin-polarised): 1.8 min on 32 vCPUs (Intel Xeon).", "Together these used 11 vCPU-hours."]}}